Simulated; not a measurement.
{"formula": "SrHBr3", "space_group": "Pna2_1", "property": "electric field gradients and quadrupole couplings", "method": {"name": "r²SCAN+rVV10", "program": "dft", "known_error": "In our tests on 74 crystals, 83 quadrupole couplings of various elements lay typically 10% from the measured ones, and within 25% four times in five, though small ones can be far off."}, "notes": ["The gradients are for atoms at rest. Vzz is the tensor's principal value of largest size. A coupling is the size of eQVzz/h, for the isotope's tabulated quadrupole moment Q (Stone, IAEA, INDC(NDS)-0833, 2021). A site's number counts its element's sites in the structure's order.", "Our tests had no ²H.", "The remaining notes are on the crystal's structure and ground state.", "The gap of a halide in r²SCAN+rVV10 is typically 25 to 35% too narrow, by our tests."], "caution": "Some of these results are doubtful; see the notes after them.", "structure": {"cell": {"a": 8.572, "b": 8.127, "c": 7.917}, "sites": [["Sr", "4a", 0.1377, 0.1295, 0], ["H", "4a", 0.0622, 0.6288, 0.0893], ["Br", "4a", 0.0004, 0.4955, 0.4665], ["Br", "4a", 0.1487, 0.8164, 0.2365], ["Br", "4a", 0.153, 0.8563, 0.7243]], "relaxed_in": "r²SCAN+rVV10", "starting_structure": "a calculated one from the Alexandria database"}, "values": {"sites": {"Sr": {"Vzz_1e21_V_per_m2": 1.94, "asymmetry": 0.89, "isotope": "87Sr", "quadrupole_coupling_size_MHz": 14.3, "highest_NQR_line_MHz": 2.23}, "H": {"Vzz_1e21_V_per_m2": 1.12, "asymmetry": 0.0, "isotope": "2H", "quadrupole_coupling_size_MHz": 0.078, "highest_NQR_line_MHz": 0.058}, "Br1": {"Vzz_1e21_V_per_m2": 50.0, "asymmetry": 0.13, "Vzz_axis": "towards a neighbouring H", "isotope": "79Br", "quadrupole_coupling_size_MHz": 373, "highest_NQR_line_MHz": 187}, "Br2": {"Vzz_1e21_V_per_m2": -5.71, "asymmetry": 0.93, "Vzz_axis": "at 90° to the line to its nearest atom, an H", "isotope": "79Br", "quadrupole_coupling_size_MHz": 42.6, "highest_NQR_line_MHz": 24.2}, "Br3": {"Vzz_1e21_V_per_m2": -8.85, "asymmetry": 0.74, "Vzz_axis": "at 89° to its shortest bond (to Sr)", "isotope": "79Br", "quadrupole_coupling_size_MHz": 66.1, "highest_NQR_line_MHz": 35.9}}}, "ground_state": {"method": "r²SCAN+rVV10", "program": "dft", "energy_above_hull_meV_per_atom": 28, "magnetic_order": "none"}, "notes_on_the_results": {"notes": ["By Löwdin's projections, Br1's p orbital along the axis of Vzz holds 1.39 electrons, and the two across it 1.91 each on average; Br2's p orbital along the axis of Vzz holds 1.85 electrons, and the two across it 1.79 each on average; Br3's p orbital along the axis of Vzz holds 1.88 electrons, and the two across it 1.81 each on average. These counts move charge from anions to cations, so they compare only between sites with like neighbours, and to about 0.03 electron. In our tests such counts followed large changes of a gradient, but not always those of about 10%.", "Where the asymmetry is near 1, Vzz's sign and axis say little."]}, "run_times": {"this_property": ["r²SCAN+rVV10 single point with electric field gradients (20 atoms, 96 k-points): 15 s on 16 vCPUs (Intel Xeon).", "r²SCAN+rVV10 single point (20 atoms, 96 k-points): 12 s on 16 vCPUs (AMD EPYC).", "Together these used 7.2 vCPU-minutes."]}}